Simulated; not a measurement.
{"formula": "Cs3Bi2Br9", "space_group": "P-3m1", "property": "an insulator's gap by self-consistent GW, the same whatever the starting functional", "method": {"name": "QSGW, starting from the crystal as relaxed in r²SCAN+rVV10", "program": "VASP 6.6.1; our DFT code", "as_run": ["QSGW, by VASP on top of our DFT code's G₀W₀, on the structure that r²SCAN+rVV10 relaxed in our DFT code, without spin–orbit coupling or phonons. Starting from HSE06, the levels and orbitals are iterated in both G and the screening."], "by_quantity": ["band gap, least direct gap: QSGW"], "in_general": "Quasiparticle self-consistent GW iterates the levels and orbitals until they reproduce themselves, so it doesn't depend on the starting functional. Its screening lacks the attraction between electrons and holes and is too weak, so its gaps were 0.55 eV wider than measured ones on average over 154 crystals (Großmann and colleagues, 2025). Spin–orbit coupling and phonons, which both narrow gaps, are left out. Our DFT code calculates the first step and VASP the further cycles. Our own scripts extrapolate the first step in plane waves and k-points, add the cycles' change, corrected for their coarse mesh, and interpolate onto denser bands."}, "notes": ["QSGW, by VASP on top of our DFT code's G₀W₀, on the structure that r²SCAN+rVV10 relaxed in our DFT code, without spin–orbit coupling or phonons. Starting from HSE06, the levels and orbitals are iterated in both G and the screening."], "structure": {"cell": {"a": 7.896, "c": 9.798}, "sites": [["Cs", "1a", 0, 0, 0], ["Cs", "2d", "1/3", "2/3", 0.336], ["Bi", "2d", "1/3", "2/3", 0.8068], ["Br", "3e", 0.5, 0, 0], ["Br", "6i", 0.1638, 0.8362, 0.6593]], "relaxed_in": "r²SCAN+rVV10", "starting_structure": "a measured one from the Crystallography Open Database"}, "values": {"band_gap_by_QSGW_in_eV": 4.72, "least_direct_gap_by_QSGW_in_eV": 4.74}, "notes_on_the_results": {"notes": ["Band gap by QSGW: 4.72 eV, indirect, from a point near k = (0.15, 0.04, 0) to Γ. At their nearest, the two edges' k-points lie 0.16 Å⁻¹ apart. The least direct gap is 4.74 eV, at Γ. Here k is in the reciprocal axes of the conventional cell.", "Between the two edge states HSE06 gives a gap of 3.12 eV, one step of GW from it gives 4.24 and QSGW gives 4.72.", "Spin–orbit coupling narrows r²SCAN's gap by 0.86 eV, which isn't included."], "on_the_method": {"caveats": ["The numerical error is about ±0.17 eV, its largest part from the cycles' k-mesh."], "uncertainty_of_the_calculation": {"band gap": "0.17 eV"}}}, "run_times": {"this_calculation": ["Our DFT code, G₀W₀@HSE06 quasiparticle energies with their ground state, 2 runs (14 atoms, 1,261 bands, 100 eV screening cutoff): 74 s (2×2×2 k-mesh) and 2.0 min (18 k-points) on 16 vCPUs (AMD EPYC).", "Our DFT code, G₀W₀@r²SCAN quasiparticle energies with their ground state, 2 runs (14 atoms, 1 k-point): 21 s (1,261 bands, 100 eV screening cutoff) and 61 s (1,406 bands, 105 eV screening cutoff) on 4 vCPUs (AMD EPYC).", "Our DFT code, G₀W₀@r²SCAN quasiparticle energies with their ground state (14 atoms, 1 k-point, 2,659 bands, 165 eV screening cutoff): 50 s on 16 vCPUs (AMD EPYC).", "Our DFT code, G₀W₀@r²SCAN quasiparticle energies with their ground state (14 atoms, 1 k-point, 5,150 bands, 260 eV screening cutoff): 90 s on 60 vCPUs (Intel Xeon).", "Our DFT code, r²SCAN+rVV10 single point with band energies (14 atoms, 18 k-points, bands at 4 k-points): 6 s on 4 vCPUs (AMD EPYC).", "Our DFT code, r²SCAN single point, 2 runs (14 atoms): 8 s (18 k-points) and 23 s (100 k-points) on 4 vCPUs (AMD EPYC).", "Our DFT code, r²SCAN single point with band energies (14 atoms, 18 k-points, bands at 45 k-points): 11 s on 16 vCPUs (AMD EPYC).", "Our DFT code, r²SCAN single point with band energies, 2 runs (14 atoms, 18 k-points): 5 s (bands at 2 k-points) and 18 s (bands at 15 k-points) on 4 vCPUs (AMD EPYC).", "Our DFT code, r²SCAN+SOC single point with band energies (14 atoms, 18 k-points, with a search for the band edges over many further k-points): 15 s on 16 vCPUs (Intel Xeon)."]}}